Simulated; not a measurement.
{"formula": "Mn2B", "space_group": "I4/mcm", "property": "magnetic order and moments", "units": {"net spin moment": "μB per formula unit", "spin moment of Mn": "μB", "spin moment of B": "μB"}, "notes": ["An atom's calculated moment is the spin within a sphere whose radius is about 0.4 of its shortest bond. That isn't what is measured: in an ionic crystal it leaves out part of the ion's spin, a tenth in one test. So no difference from a measured moment is worked out.", "The measured volume is a single paper's, mostly at room temperature, and other papers' can differ from it by 1 or 2%.", "A ground state's magnetic order is among collinear orders.", "A ground state's net spin moment is of the spins alone.", "A ground state's spin moment of Mn is of the spin within an atomic sphere.", "A ground state's spin moment of B is of the spin within an atomic sphere.", "A hybrid's magnetic order is among a few collinear orders from r²SCAN's search.", "The starting structure is a measured one from the Crystallography Open Database, with 6 atoms in the primitive cell.", "Each ground state has the lowest of a few collinear magnetic orders, which needn't be the real crystal's.", "A method without structure_from relaxed the crystal itself. Its time sums all of its runs on this crystal, with any search of magnetic orders. A method with structure_from starts from that ground state, whose runs its time leaves out, and so does one with relaxed_again_from, which then relaxes the crystal by its own method. Runs on elements and free atoms, which many crystals share, are mostly left out too. Machines differ, so like runs' times can differ severalfold. K-points are counted before symmetry."], "calculated": {"the local density approximation": [{"method": "LDA", "program": "our DFT code", "values": {"magnetic order": "none", "net spin moment": 0.0, "spin moment of Mn": 0.0, "spin moment of B": 0.0}, "volume_above_measured_percent": -10.7, "vCPU_hours": 0.27, "longest_run": "Our DFT code, LDA relaxation (6 atoms, 9×9×9 k-mesh, spin-polarised, 7 steps): 16 s on 16 vCPUs (AMD EPYC)"}], "GGAs": [{"method": "AM05", "program": "VASP 6.6.1", "values": {"magnetic order": "none", "net spin moment": 0.0, "spin moment of Mn": 0.0, "spin moment of B": 0.0}, "volume_above_measured_percent": -8.8}, {"method": "BLYP", "program": "our DFT code", "qualified_as": {"net spin moment": "in its own antiferromagnetic order"}, "values": {"magnetic order": "antiferromagnetic", "net spin moment": 0.0, "spin moment of Mn": 1.47, "spin moment of B": 0.0}, "volume_above_measured_percent": -0.7, "vCPU_hours": 0.65, "longest_run": "Our DFT code, BLYP single point (6 atoms, 12×12×12 k-mesh, spin-polarised): 44 s on 4 vCPUs (Intel Xeon)"}, {"method": "PBE", "program": "VASP 6.6.1", "qualified_as": {"net spin moment": "in its own antiferromagnetic order"}, "values": {"magnetic order": "antiferromagnetic", "net spin moment": 0.0, "spin moment of Mn": 1.24, "spin moment of B": 0.0}, "volume_above_measured_percent": -4.5}, {"method": "PBE", "program": "our DFT code", "qualified_as": {"net spin moment": "in its own antiferromagnetic order"}, "values": {"magnetic order": "antiferromagnetic", "net spin moment": 0.0, "spin moment of Mn": 1.23, "spin moment of B": 0.0}, "volume_above_measured_percent": -4.6, "vCPU_hours": 0.38, "longest_run": "Our DFT code, PBE single point with band energies (6 atoms, 12×12×12 k-mesh, bands at 621 k-points, spin-polarised): 24 s on 16 vCPUs (AMD EPYC)"}, {"method": "PBEsol", "program": "our DFT code", "qualified_as": {"magnetic order": "undecided", "net spin moment": "in its own antiferromagnetic order"}, "values": {"magnetic order": "antiferromagnetic", "net spin moment": 0.0, "spin moment of Mn": 0.55, "spin moment of B": 0.0}, "volume_above_measured_percent": -8.3, "vCPU_hours": 0.46, "longest_run": "Our DFT code, PBEsol single point (6 atoms, 12×12×12 k-mesh, spin-polarised): 21 s on 4 vCPUs (AMD EPYC)"}, {"method": "PBEsol", "program": "VASP 6.6.1", "qualified_as": {"magnetic order": "undecided", "net spin moment": "in its own antiferromagnetic order"}, "values": {"magnetic order": "antiferromagnetic", "net spin moment": 0.0, "spin moment of Mn": 0.56, "spin moment of B": 0.0}, "volume_above_measured_percent": -8.2}, {"method": "revPBE", "program": "our DFT code", "qualified_as": {"net spin moment": "in its own antiferromagnetic order"}, "values": {"magnetic order": "antiferromagnetic", "net spin moment": 0.0, "spin moment of Mn": 1.52, "spin moment of B": 0.0}, "volume_above_measured_percent": -2.6, "vCPU_hours": 0.45, "longest_run": "Our DFT code, revPBE single point with band energies (6 atoms, 12×12×12 k-mesh, bands at 621 k-points, spin-polarised): 23 s on 16 vCPUs (AMD EPYC)"}, {"method": "RPBE", "program": "our DFT code", "qualified_as": {"net spin moment": "in its own antiferromagnetic order"}, "values": {"magnetic order": "antiferromagnetic", "net spin moment": 0.0, "spin moment of Mn": 1.61, "spin moment of B": 0.0}, "volume_above_measured_percent": -1.8, "vCPU_hours": 0.58, "longest_run": "Our DFT code, RPBE single point (6 atoms, 12×12×12 k-mesh, spin-polarised): 45 s on 4 vCPUs (Intel Xeon)"}], "GGAs with dispersion forces": [{"method": "BEEF-vdW", "program": "VASP 6.6.1", "qualified_as": {"net spin moment": "in its own antiferromagnetic order"}, "values": {"magnetic order": "antiferromagnetic", "net spin moment": 0.0, "spin moment of Mn": 1.68, "spin moment of B": 0.0}, "volume_above_measured_percent": -2.9}, {"method": "optB86b-vdW", "program": "VASP 6.6.1", "qualified_as": {"net spin moment": "in its own antiferromagnetic order"}, "values": {"magnetic order": "antiferromagnetic", "net spin moment": 0.0, "spin moment of Mn": 0.95, "spin moment of B": 0.0}, "volume_above_measured_percent": -6.3}, {"method": "optB88-vdW", "program": "VASP 6.6.1", "qualified_as": {"net spin moment": "in its own antiferromagnetic order"}, "values": {"magnetic order": "antiferromagnetic", "net spin moment": 0.0, "spin moment of Mn": 1.13, "spin moment of B": 0.0}, "volume_above_measured_percent": -4.8}, {"method": "PBE+D3", "program": "our DFT code", "qualified_as": {"net spin moment": "in its own antiferromagnetic order"}, "values": {"magnetic order": "antiferromagnetic", "net spin moment": 0.0, "spin moment of Mn": 0.99, "spin moment of B": 0.0}, "volume_above_measured_percent": -7.0, "vCPU_hours": 0.41, "longest_run": "Our DFT code, PBE+D3 relaxation (6 atoms, 9×9×9 k-mesh, spin-polarised, 8 steps): 20 s on 16 vCPUs (Intel Xeon)"}, {"method": "rev-vdW-DF2", "program": "VASP 6.6.1", "qualified_as": {"net spin moment": "in its own antiferromagnetic order"}, "values": {"magnetic order": "antiferromagnetic", "net spin moment": 0.0, "spin moment of Mn": 0.89, "spin moment of B": 0.0}, "volume_above_measured_percent": -6.3}, {"method": "revPBE+D3", "program": "our DFT code", "qualified_as": {"net spin moment": "in its own antiferromagnetic order"}, "values": {"magnetic order": "antiferromagnetic", "net spin moment": 0.0, "spin moment of Mn": 1.06, "spin moment of B": 0.0}, "volume_above_measured_percent": -7.4, "vCPU_hours": 0.41, "longest_run": "Our DFT code, revPBE+D3 relaxation (6 atoms, 9×9×9 k-mesh, spin-polarised, 7 steps): 18 s on 4 vCPUs (AMD EPYC)"}, {"method": "rVV10", "program": "VASP 6.6.1", "qualified_as": {"net spin moment": "in its own antiferromagnetic order"}, "values": {"magnetic order": "antiferromagnetic", "net spin moment": 0.0, "spin moment of Mn": 1.03, "spin moment of B": 0.0}, "volume_above_measured_percent": -3.8}, {"method": "vdW-DF-cx", "program": "VASP 6.6.1", "qualified_as": {"net spin moment": "in its own antiferromagnetic order"}, "values": {"magnetic order": "antiferromagnetic", "net spin moment": 0.0, "spin moment of Mn": 0.8, "spin moment of B": 0.0}, "volume_above_measured_percent": -7.3}, {"method": "vdW-DF2", "program": "VASP 6.6.1", "qualified_as": {"net spin moment": "in its own antiferromagnetic order"}, "values": {"magnetic order": "antiferromagnetic", "net spin moment": 0.0, "spin moment of Mn": 1.44, "spin moment of B": 0.0}, "volume_above_measured_percent": 0.6}, {"method": "vdW-DF3-opt2", "program": "VASP 6.6.1", "qualified_as": {"net spin moment": "in its own antiferromagnetic order"}, "values": {"magnetic order": "antiferromagnetic", "net spin moment": 0.0, "spin moment of Mn": 0.82, "spin moment of B": 0.0}, "volume_above_measured_percent": -6.7}], "meta-GGAs": [{"method": "LAK", "program": "VASP 6.6.1", "qualified_as": {"net spin moment": "in its own antiferromagnetic order"}, "values": {"magnetic order": "antiferromagnetic", "net spin moment": 0.0, "spin moment of Mn": 2.89, "spin moment of B": 0.0}, "volume_above_measured_percent": 11.4}, {"method": "MS2", "program": "VASP 6.6.1", "qualified_as": {"net spin moment": "in its own antiferromagnetic order"}, "notes": ["In our tests on magnetic metals, MS2's runs in VASP on one structure settled in states up to 0.17 eV per atom apart."], "values": {"magnetic order": "antiferromagnetic", "net spin moment": 0.0, "spin moment of Mn": 2.35, "spin moment of B": 0.0}, "volume_above_measured_percent": -1.5}, {"method": "revTPSS", "program": "VASP 6.6.1", "qualified_as": {"net spin moment": "in its own antiferromagnetic order"}, "values": {"magnetic order": "antiferromagnetic", "net spin moment": 0.0, "spin moment of Mn": 1.55, "spin moment of B": 0.0}, "volume_above_measured_percent": -6.1}, {"method": "r²SCAN", "program": "our DFT code", "notes": ["In our tests r²SCAN made most magnetic metals' net moments too large, a few by over half. A weak moment can be several times too large, and even a large one may not be real."], "values": {"magnetic order": "ferrimagnetic", "net spin moment": 0.07, "spin moment of Mn": 2.62, "spin moment of B": 0.01}, "volume_above_measured_percent": -1.5, "vCPU_hours": 0.51, "longest_run": "Our DFT code, r²SCAN single point (6 atoms, 12×12×12 k-mesh, spin-polarised): 34 s on 4 vCPUs (AMD EPYC)"}, {"method": "r²SCAN", "program": "VASP 6.6.1", "notes": ["In our tests r²SCAN made most magnetic metals' net moments too large, a few by over half. A weak moment can be several times too large, and even a large one may not be real."], "values": {"magnetic order": "ferrimagnetic", "net spin moment": 0.06, "spin moment of Mn": 2.62, "spin moment of B": 0.0}, "volume_above_measured_percent": -1.1}, {"method": "r²SCAN", "program": "ABINIT 10.8.3", "notes": ["In our tests r²SCAN made most magnetic metals' net moments too large, a few by over half. A weak moment can be several times too large, and even a large one may not be real."], "values": {"magnetic order": "ferrimagnetic", "net spin moment": 0.08, "spin moment of Mn": 2.64, "spin moment of B": 0.01}, "volume_above_measured_percent": -1.0}, {"method": "r²SCAN+D3", "program": "our DFT code", "notes": ["In our tests, without D3, r²SCAN made most magnetic metals' net moments too large, a few by over half. A weak moment can be several times too large, and even a large one may not be real."], "values": {"magnetic order": "ferrimagnetic", "net spin moment": 0.07, "spin moment of Mn": 2.56, "spin moment of B": 0.01}, "volume_above_measured_percent": -2.7, "vCPU_hours": 0.59, "longest_run": "Our DFT code, r²SCAN+D3 single point (6 atoms, 192 k-points, spin-polarised): 37 s on 4 vCPUs (AMD EPYC)"}, {"method": "r²SCAN+D4", "program": "our DFT code", "notes": ["In our tests, without D4, r²SCAN made most magnetic metals' net moments too large, a few by over half. A weak moment can be several times too large, and even a large one may not be real."], "values": {"magnetic order": "ferrimagnetic", "net spin moment": 0.07, "spin moment of Mn": 2.57, "spin moment of B": 0.01}, "volume_above_measured_percent": -2.5, "vCPU_hours": 0.8, "longest_run": "Our DFT code, r²SCAN+D4 relaxation (6 atoms, 9×9×9 k-mesh, spin-polarised, 8 steps): 42 s on 16 vCPUs (Intel Xeon)"}, {"method": "r²SCAN+rVV10", "program": "our DFT code", "notes": ["In our tests, without rVV10, r²SCAN made most magnetic metals' net moments too large, a few by over half. A weak moment can be several times too large, and even a large one may not be real."], "values": {"magnetic order": "ferrimagnetic", "net spin moment": 0.07, "spin moment of Mn": 2.58, "spin moment of B": 0.01}, "volume_above_measured_percent": -2.3, "vCPU_hours": 1.0, "longest_run": "Our DFT code, r²SCAN+rVV10 single point (6 atoms, 192 k-points, spin-polarised): 71 s on 4 vCPUs (AMD EPYC)"}, {"method": "SCAN", "program": "VASP 6.6.1", "qualified_as": {"net spin moment": "in its own antiferromagnetic order"}, "values": {"magnetic order": "antiferromagnetic", "net spin moment": 0.0, "spin moment of Mn": 2.56, "spin moment of B": 0.0}, "volume_above_measured_percent": -1.4}], "hybrid functionals": [{"method": "B3LYP", "program": "our DFT code", "notes": ["In a magnetic alloy or element, B3LYP has several states of the d orbitals, and one of lower symmetry may lie below this one. In our tests in HSE06 one did in four of eight such metals, by 0.04 to 0.21 eV per atom. Opposed spins can themselves lower the symmetry and reach such a state, so the difference between the two orders may be off by as much."], "values": {"magnetic order": "ferromagnetic", "net spin moment": 6.66, "spin moment of Mn": 3.4, "spin moment of B": 0.38}, "volume_above_measured_percent": 22.6, "vCPU_hours": 6.1, "longest_run": "Our DFT code, B3LYP relaxation (6 atoms, 6×6×6 k-mesh, spin-polarised, 7 steps): 5.5 min on 16 vCPUs (AMD EPYC)"}, {"method": "HSE06", "program": "our DFT code", "notes": ["In a magnetic alloy or element, HSE06 has several states of the d orbitals, and one of lower symmetry may lie below this one. In our tests in HSE06 one did in four of eight such metals, by 0.04 to 0.21 eV per atom. Opposed spins can themselves lower the symmetry and reach such a state, so the difference between the two orders may be off by as much."], "values": {"magnetic order": "ferromagnetic", "net spin moment": 6.89, "spin moment of Mn": 3.53, "spin moment of B": 0.41}, "volume_above_measured_percent": 21.7, "vCPU_hours": 5.8, "longest_run": "Our DFT code, HSE06 relaxation (6 atoms, 6×6×6 k-mesh, spin-polarised, 8 steps): 5.4 min on 16 vCPUs (AMD EPYC)"}, {"method": "HSE06+D3", "program": "our DFT code", "notes": ["In a magnetic alloy or element, HSE06+D3 has several states of the d orbitals, and one of lower symmetry may lie below this one. In our tests in HSE06 one did in four of eight such metals, by 0.04 to 0.21 eV per atom. Opposed spins can themselves lower the symmetry and reach such a state, so the difference between the two orders may be off by as much."], "values": {"magnetic order": "ferromagnetic", "net spin moment": 6.82, "spin moment of Mn": 3.47, "spin moment of B": 0.39}, "volume_above_measured_percent": 17.6, "vCPU_hours": 6.1, "longest_run": "Our DFT code, HSE06+D3 relaxation (6 atoms, 6×6×6 k-mesh, spin-polarised, 11 steps): 5.0 min on 16 vCPUs (AMD EPYC)"}, {"method": "HSEsol", "program": "our DFT code", "notes": ["In a magnetic alloy or element, HSEsol has several states of the d orbitals, and one of lower symmetry may lie below this one. In our tests in HSE06 one did in four of eight such metals, by 0.04 to 0.21 eV per atom. Opposed spins can themselves lower the symmetry and reach such a state, so the difference between the two orders may be off by as much."], "values": {"magnetic order": "ferromagnetic", "net spin moment": 6.75, "spin moment of Mn": 3.43, "spin moment of B": 0.37}, "volume_above_measured_percent": 17.1, "vCPU_hours": 7.3, "longest_run": "Our DFT code, HSEsol relaxation (6 atoms, 6×6×6 k-mesh, spin-polarised, 15 steps): 11 min on 16 vCPUs (Intel Xeon)"}, {"method": "PBE0", "program": "our DFT code", "notes": ["In a magnetic alloy or element, PBE0 has several states of the d orbitals, and one of lower symmetry may lie below this one. In our tests in HSE06 one did in four of eight such metals, by 0.04 to 0.21 eV per atom. Opposed spins can themselves lower the symmetry and reach such a state, so the difference between the two orders may be off by as much."], "values": {"magnetic order": "ferromagnetic", "net spin moment": 6.95, "spin moment of Mn": 3.55, "spin moment of B": 0.41}, "volume_above_measured_percent": 22.1, "vCPU_hours": 7.9, "longest_run": "Our DFT code, PBE0 relaxation (6 atoms, 6×6×6 k-mesh, spin-polarised, 6 steps): 8.6 min on 16 vCPUs (AMD EPYC)"}, {"method": "r²SCAN0", "program": "our DFT code", "notes": ["In a magnetic alloy or element, r²SCAN0 has several states of the d orbitals, and one of lower symmetry may lie below this one. In our tests in HSE06 one did in four of eight such metals, by 0.04 to 0.21 eV per atom. Opposed spins can themselves lower the symmetry and reach such a state, so the difference between the two orders may be off by as much."], "values": {"magnetic order": "ferromagnetic", "net spin moment": 7.41, "spin moment of Mn": 3.81, "spin moment of B": 0.46}, "volume_above_measured_percent": 28.3, "vCPU_hours": 10, "longest_run": "Our DFT code, r²SCAN0 relaxation (6 atoms, 6×6×6 k-mesh, spin-polarised, 10 steps): 17 min on 16 vCPUs (Intel Xeon)"}, {"method": "r²SCANh", "program": "our DFT code", "qualified_as": {"magnetic order": "undecided", "net spin moment": "in its own antiferromagnetic order"}, "notes": ["In a magnetic alloy or element, r²SCANh has several states of the d orbitals, and one of lower symmetry may lie below this one. In our tests in HSE06 one did in four of eight such metals, by 0.04 to 0.21 eV per atom. Opposed spins can themselves lower the symmetry and reach such a state, so the difference between the two orders may be off by as much."], "values": {"magnetic order": "antiferromagnetic", "net spin moment": 0.0, "spin moment of Mn": 3.17, "spin moment of B": 0.0}, "volume_above_measured_percent": 2.3, "vCPU_hours": 4.2, "longest_run": "Our DFT code, r²SCANh relaxation (6 atoms, 6×6×6 k-mesh, spin-polarised, 9 steps): 3.9 min on 16 vCPUs (Intel Xeon)"}]}, "without_a_value": [{"methods": ["PBE+U in our DFT code"], "why": "Our set-up doesn't run it: PBE+U's Hubbard U and elements' energies were fitted to oxides, and don't hold in an alloy."}, {"methods": ["r²SCAN-L in VASP"], "why": "Our set-up doesn't run it."}, {"methods": ["OFR2 in VASP"], "why": "Our set-up doesn't run it."}], "notes_on_the_results": {"notes_on_several_methods": [{"methods": ["r²SCAN", "r²SCAN+D3", "r²SCAN+D4", "r²SCAN+rVV10"], "note": "Its ground state is ferrimagnetic by opposed spins, unequal in size or number, on sites that are all alike in the starting structure."}]}}